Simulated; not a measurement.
{"formula": "Al3AsSe3", "space_group": "Cm", "property": "Bader charges", "method": {"name": "r²SCAN+rVV10, with Bader's analysis of the density", "program": "our DFT code", "known_error": "In our tests on over 100 crystals, our DFT code's and VASP's mean charges of an element differed by 0.01 e in the median, and by about 0.3 e at most, in perchlorates, where our DFT code's match a calculation with all the electrons."}, "notes": ["Sites are numbered by element in the order of the structure's list, and are given only where an element's atoms differ by 0.05 e or more.", "A Bader charge is not an oxidation state: in a salt it's usually smaller, and in an alloy it also counts how the atoms share the space.", "Our own script averages the atoms' charges, and gives any maximum of the density on a bond between two like atoms of a non-metal or metalloid to those atoms.", "The remaining notes are on the crystal's structure and ground state.", "The gap in r²SCAN+rVV10 is typically 20 to 30% too narrow, by our tests."], "values": {"mean_charges_e": {"Al": 2.17, "As": -2.08, "Se": -1.48}, "charges_of_unlike_sites_e": {"Se1": -1.44, "Se2": -1.5, "Se3": -1.49}, "mean_basin_volumes_Å3": {"Al": 6.7, "As": 37.4, "Se": 37.3}}, "structure": {"cell": {"a": 12.987, "b": 3.879, "c": 6.803, "beta": 99.13}, "sites": [["Al", "2a", 0, 0, 0], ["Al", "2a", 0.2304, 0, 0.7678], ["Al", "2a", 0.4935, 0, 0.5046], ["As", "2a", 0.4221, 0, 0.8142], ["Se", "2a", 0.1805, 0, 0.0788], ["Se", "2a", 0.6808, 0, 0.5493], ["Se", "2a", 0.9248, 0, 0.3109]], "relaxed_in": "r²SCAN+rVV10", "starting_structure": "a calculated one, made by putting other elements into a structure from the Materials Project or the Crystallography Open Database and relaxing it with the learned potential PET-OMat"}, "ground_state": {"method": "r²SCAN+rVV10", "program": "our DFT code", "energy_above_hull_meV_per_atom": 13, "magnetic_order": "none"}, "run_times": {"this_property": ["Our DFT code, r²SCAN+rVV10 single point with Bader charges (7 atoms, 240 k-points): 36 s on 4 vCPUs (AMD EPYC)."]}}